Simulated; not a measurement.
{"formula": "La2Rh4GaSi3", "space_group": "P-4m2", "property": "optical response and colour of a metal", "method": {"name": "r²SCAN", "program": "dft", "known_error": "In our tests on 21 metals, its reflectance near 633 nm missed the measured one by 4 percentage points in the median, but by 19 to 28 in copper, TiN and AuAl₂, and in an earlier test by 38 in VN."}, "notes": ["The spectrum is that of independent particles, without local fields or spin–orbit coupling. The free electrons' damping isn't calculated, but taken as 0.1 eV. The transitions between bands are smeared by 0.1 eV, and their lifetimes, which would smooth peaks and dips, are left out.", "A reflectance is a flat surface's at normal incidence, and the colour is that of its mirror reflection in daylight. They and ε are means over polarisations. The film is free-standing and has that mean ε, and the sunlight is AM1.5G. The sphere is far smaller than the wavelength, and a value for a range is a mean over photon energy.", "r²SCAN misplaces the f levels of La, so the transitions from or to them are unreliable.", "The lowest plasmon is taken as the first energy at which ε₁ rises through zero with an ε₂ under 2, or under 5 if that zero is sharp. The strongest peak of energy loss can lie far higher. Over 8 eV ε₁ often grazes zero, so the plasmon can be many eV wide, and another zero could have counted. Its energy hasn't been tested against measurement."], "structure": {"cell": {"a": 4.215, "c": 10.005}, "sites": [["La", "2g", 0, 0.5, 0.2537], ["Rh", "1a", 0, 0, 0], ["Rh", "1b", 0.5, 0.5, 0], ["Rh", "2g", 0, 0.5, 0.6337], ["Ga", "1c", 0.5, 0.5, 0.5], ["Si", "1d", 0, 0, 0.5], ["Si", "2g", 0, 0.5, 0.8766]], "relaxed_in": "r²SCAN", "starting_structure": "a calculated one from the Alexandria database"}, "values": {"unscreened_plasma_energy_of_free_electrons_eV": 3.79, "least_unscreened_plasma_energy_over_polarisations_eV": 2.05, "polarisation_of_plasmon_and_onset": "across c", "lowest_plasmon_eV": 15.19, "interband_onset_eV": null, "reflectance_percent": {"450 nm": 44, "550 nm": 45, "633 nm": 52, "650 nm": 53}, "permittivity_at_633_nm": {"ε1": -2.0, "ε2": 14}, "interband_ε2": {"0.5 eV": 61, "0.75 eV": 55, "1 eV": 45, "1.25 eV": 26, "1.5 eV": 19, "2 eV": 14, "3 eV": 12, "5 eV": 8.1}, "plasmonic_quality_−ε1/ε2_at_633_nm": 0.14, "colour_CIELAB": {"L*": 74, "a*": 5, "b*": 2, "C*": 6}, "sunlight_absorbed_by_an_opaque_piece_percent": 42, "daylight_through_a_10_nm_film_percent": 34, "width_of_hyperbolic_range_eV": 0.0, "absorption_of_a_small_sphere_in_water_um2_per_um3": {"400 to 700 nm": 19, "700 to 1350 nm": 6.0}, "mean_interband_ε2_from_800_to_2500_nm": 40}, "ground_state": {"method": "r²SCAN", "program": "dft", "energy_above_hull_meV_per_atom": 37, "magnetic_order": "none"}, "notes_on_the_results": {"notes": ["The free electrons' plasma energy is 3.79 eV (4.4 across c and 2.1 along c). The plasmon is given for light polarised across c, where the crystal conducts best. That polarisation's ε₁ first rises through zero at 2.35 eV, but with an ε₂ of 13 that is too damped to count as a plasmon. The lowest zero that is sharp, or has little loss, is the plasmon at 15.19 eV.", "For light polarised across c, the ε₂ of the transitions between bands is already over 1 at 0.3 eV, the lowest energy that is looked at, so no onset is given. A clear window, in which it stays under 1 just above the plasmon, is looked for only where the plasmon lies under 5 eV.", "At 633 nm, depending on the polarisation, it reflects 50% across c and 56% along c, a contrast of 5 points by the unrounded values.", "The absorption of a small sphere of it in water has no strong, clear peak between 0.5 and 5 eV, but rises to 48 μm² per μm³ by 5 eV. The sphere's plasmon needs ε₁ near −3.5 and a small ε₂.", "From 5.28 eV to 6.69 eV, ε₁ is negative for one polarisation and positive for another, and that is the widest of several such stretches. But to count as hyperbolic it has to be larger in size than ε₂ in both, and no such range is 0.05 eV wide. Within that stretch it comes nearest at 6.33 eV, where ε is 0.93 + 6.6i across c and −0.89 + 6.3i along c."]}, "run_times": {"this_property": ["r²SCAN single point with independent-particle optics (10 atoms, 300 k-points, 75-point k-mesh for the optics, 158 bands, k·p interpolation between the k-points): 96 s on 4 vCPUs (AMD EPYC)."]}}